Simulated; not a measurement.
{"formula": "NaErSe2", "space_group": "R-3m", "property": "orbital make-up of the electronic states", "method": {"name": "r²SCAN, with Löwdin's projections of the states", "program": "our DFT code", "known_error": "In our tests on 61 crystals, our DFT code and VASP agreed within 0.05 eV on a centre and 1 point on a share nine times in ten, but another choice of orbitals often changes a share by 10 to 60% of itself, and typically moves a centre by 0.1 eV, or by 0.3 for an early metal's d and 0.7 for a metal's p."}, "notes": ["Our DFT code projects the states on free atoms' orbitals, made orthogonal by Löwdin's method, and our own script averages over energy, so counts and shares are approximate.", "A shell's centre is the mean energy of the middle 80% of its filled states, over all its element's atoms, and its marks are the means around their 10% and 90% points. Its count includes its share of the bonds, so a formally empty shell has one too.", "Energies are from the valence-band top, and states are counted down to −17 eV. A shell may have gaps between its marks, so its centre is a mean and needn't be a level. Weight in a distant band can pull a mark far out, and the centre too.", "The shares of the highest filled and the lowest empty state are means over any states that are degenerate with them. Those within 0.3 eV can differ, since a flatter band nearby can outweigh that state.", "The rest of the states lies in shells that aren't named, such as most elements' outer s, or in no orbital, as between the atoms. Most metals' empty p shells aren't projected on, so their neighbours' counts and shares take in part of that weight.", "The d shell of Er is wide enough to take in part of the neighbours' states, so its weight in the filled states can be too high.", "These states are calculated without spin–orbit coupling, which would split Se 4p.", "The remaining notes are on the crystal's structure and ground state.", "Er is calculated as trivalent, with its 4f electrons held in the core, so their moment and levels are left out. Its PAW file is pslibrary's, regenerated with an added f projector that was set by agreement with VASP.", "The gap in r²SCAN is usually too narrow, but the 4f levels that are left out, above all Pr's and Tb's, can really lie inside a wide gap, and make the real one narrower still."], "values": {"filled_shells": {"Er 5d": {"electrons_per_atom": 1.8, "centre_eV": null, "lower_mark_eV": null, "upper_mark_eV": -1.2}, "Se 4p": {"electrons_per_atom": 4.9, "centre_eV": -1.74, "lower_mark_eV": -3.0, "upper_mark_eV": -0.7}}, "shares_within_0.3_eV_of_the_valence_band_top_percent": {"Se 4p": 96, "Er 5d": 2, "the rest": 1}, "shares_within_0.3_eV_of_the_conduction_band_bottom_percent": {"Er 5d": 80, "Se 4p": 9, "the rest": 11}, "shares_of_the_highest_filled_state_percent": {"Se 4p": 99, "the rest": 1}, "shares_of_the_lowest_empty_state_percent": {"Er 5d": 82, "Se 4p": 7, "the rest": 11}}, "structure": {"cell": {"a": 4.087, "c": 20.746}, "sites": [["Na", "3a", 0, 0, 0], ["Er", "3b", 0, 0, 0.5], ["Se", "6c", 0, 0, 0.2429]], "relaxed_in": "r²SCAN", "starting_structure": "a calculated one from the Materials Project"}, "ground_state": {"method": "r²SCAN", "program": "our DFT code", "energy_above_hull_meV_per_atom": 0, "magnetic_order_without_4f_moments": "none"}, "notes_on_the_results": {"notes": ["Part of Er 5d lies far down, among the s bands, which pull its lower mark down to −11.3 eV, and can pull its centre too, which comes out at −2.96 eV, so neither is given as a value."]}, "run_times": {"this_property": ["Our DFT code, r²SCAN single point with density of states (4 atoms, 7×7×7 k-mesh, 16×16×16 k-mesh for the density of states): 16 s on 4 vCPUs (AMD EPYC)."]}}